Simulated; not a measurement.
{"formula": "Ba3GeO4", "space_group": "Pmn2_1", "property": "Seebeck coefficient against doping and temperature", "of": {"carriers": "holes"}, "method": {"name": "Boltzmann equation at a constant relaxation time, on r²SCAN's bands with spin–orbit coupling", "program": "The DFT code and BoltzTraP2 26.3.1", "known_error": "In our only tests with gaps over 1 eV in r²SCAN, on three oxides and TiCoSb, whose gaps reach 2.2 eV, it fell short of all 14 measured coefficients, typically by a third. Our checks add no k-points between the lines that a note describes, so a value can occasionally be off by several times what they show, above all where many bands cross near an edge, as in a supercell."}, "notes": ["Each mass is that of one parabolic band with as many holes and the same conductivity or Seebeck coefficient.", "The values without an axis are for grains of all orientations side by side.", "While one sign of carrier conducts, the coefficient depends on how the relaxation time changes with energy, and not on its length. The second set of values has scattering in proportion to the density of states, which in doped crystals missed measurements by more, nearly always falling short, and sometimes had the wrong sign.", "Doping only moves the Fermi level in the static crystal's bands, which is crude at 10²¹ per cm³. Phonon drag and polarons are left out, and whether the crystal can be so doped or so heated isn't calculated.", "The remaining notes are on the crystal's structure and ground state.", "The gap in r²SCAN is typically 20 to 30% too narrow, by our tests."], "values": {"net_doping_per_cm3": [1e+18, 1e+19, 1e+20, 1e+21], "seebeck_coefficient_microvolt_per_K": {"300 K": [570, 373, 189, 75], "600 K": [683, 485, 292, 134], "900 K": [748, 550, 354, 175]}, "seebeck_coefficient_with_scattering_by_density_of_states_microvolt_per_K": {"300 K": [511, 314, 132, 18], "600 K": [604, 406, 213, 61], "900 K": [665, 467, 272, 102]}, "seebeck_coefficient_by_axis_microvolt_per_K": {"a": {"300 K": [575, 378, 194, 81], "600 K": [693, 495, 302, 142], "900 K": [756, 558, 362, 179]}, "b": {"300 K": [563, 366, 181, 62], "600 K": [666, 468, 275, 116], "900 K": [733, 535, 340, 166]}, "c": {"300 K": [562, 365, 180, 61], "600 K": [665, 467, 274, 116], "900 K": [733, 534, 339, 165]}}, "conductivity_over_relaxation_time_1e18_per_ohm_m_s": {"300 K": [0.027, 0.27, 2.6, 21], "600 K": [0.023, 0.23, 2.2, 20], "900 K": [0.02, 0.2, 2.0, 18]}, "conductivity_over_relaxation_time_by_axis_1e18_per_ohm_m_s": {"a": {"300 K": [0.047, 0.47, 4.7, 42], "600 K": [0.044, 0.44, 4.3, 40], "900 K": [0.039, 0.39, 3.9, 36]}, "b": {"300 K": [0.016, 0.16, 1.5, 11], "600 K": [0.013, 0.13, 1.2, 9.5], "900 K": [0.01, 0.1, 0.99, 8.3]}, "c": {"300 K": [0.016, 0.16, 1.5, 11], "600 K": [0.013, 0.13, 1.2, 9.3], "900 K": [0.0099, 0.099, 0.97, 8.1]}}, "fermi_level_below_the_valence_band_top_eV": {"300 K": [-0.11, -0.04, 0.03, 0.16], "600 K": [-0.27, -0.16, -0.03, 0.14], "900 K": [-0.47, -0.3, -0.11, 0.1]}, "conductivity_mass_in_electron_masses": {"300 K": [1.1, 1.1, 1.1, 1.3], "600 K": [1.2, 1.2, 1.3, 1.4], "900 K": [1.4, 1.4, 1.4, 1.6]}, "seebeck_mass_in_electron_masses": {"300 K": [1.8, 1.8, 1.9, 2.6], "600 K": [2.2, 2.2, 2.2, 2.6], "900 K": [2.4, 2.4, 2.4, 2.6]}, "highest_power_factor_over_relaxation_time_1e10_W_per_m_K2_s": {"300 K": 12, "600 K": 35, "900 K": 54}, "doping_at_that_power_factor_per_cm3": {"300 K": 1e+21, "600 K": 1e+21, "900 K": 1e+21}, "seebeck_coefficient_at_that_power_factor_microvolt_per_K": {"300 K": 75, "600 K": 134, "900 K": 175}, "with_a_coefficient_of_at_least_100_microvolt_per_K": {"highest_power_factor_over_relaxation_time_1e10_W_per_m_K2_s": {"300 K": 11}, "doping_at_that_power_factor_per_cm3": {"300 K": 4e+20}, "seebeck_coefficient_at_that_power_factor_microvolt_per_K": {"300 K": 101}}, "gap_of_these_bands_eV": 2.86}, "structure": {"cell": {"a": 11.171, "b": 5.403, "c": 5.411}, "sites": [["Ba", "2a", 0, 0.2522, 0], ["Ba", "4b", 0.2497, 0.2504, 0.5035], ["Ge", "2a", 0, 0.7278, 0.5251], ["O", "2a", 0, 0.3963, 0.4919], ["O", "2a", 0, 0.7602, 0.8564], ["O", "4b", 0.2301, 0.2546, 0.0121]], "relaxed_in": "r²SCAN", "starting_structure": "a calculated one from the Alexandria database"}, "ground_state": {"method": "r²SCAN", "program": "dft", "energy_above_hull_meV_per_atom": 127, "magnetic_order": "none"}, "notes_on_the_results": {"notes": ["The bands have a gap of 2.86 eV, against a gap of 2.87 eV without spin–orbit coupling.", "Within 0.3 eV of their top, the valence bands have maxima at the zone-boundary point k = (0.5, 0.5, 0.5) (one valley, shared by 2 bands). Here k is in the reciprocal axes of the conventional cell. Valleys with a barrier of under 15 meV between them count as one. Where two bands cross, the interpolation can make the crossing look like a valley.", "The sums count the calculated bands' states within 1.2 eV of the band edges, with BoltzTraP2's limit on the Fermi function's argument (fd._FD_XMAX) set to 60. For the second set, our script finds the mean squared velocity at each energy in bins of 0.005 meV, on up to eight randomly shifted k-meshes.", "BoltzTraP2 interpolated the bands from 488 k-points that symmetry leaves distinct, and misses further points near the edges by about 1 meV. The crystal's lattice planes lie up to 11.2 Å apart, so each k-point near a band edge was put on a line of 12 across the zone, at right angles to those planes. As a check, the sums were repeated with lines of half as many, and with a Fourier series that is smoother from one line to the next, each time with other random shifts. That changes the given tables of Seebeck coefficients and conductivities by 1% or less, with a coefficient's size taken as at least 86 μV/K and at most 500.", "The highest power factor is sought among the dopings of 10¹⁷ to 10²¹ per cm³ that give the coefficient the carriers' own sign, and leave the Fermi level within 0.5 eV of the gap. At 300, 600 and 900 K it is still rising at one of those limits. At 300 K its coefficient is under 100 μV/K in size, so the carriers' own conduction of heat would leave a poor thermoelectric."]}, "run_times": {"this_property": ["r²SCAN+SOC single point with band energies, 3 runs (16 atoms, 36 k-points): from 25 s (bands at 21 k-points) to 1.8 min (bands at 162 k-points) on 16 vCPUs (AMD EPYC), summing to 2.8 min.", "r²SCAN+SOC single point with band energies, 2 runs (16 atoms, 36 k-points): 2.3 min (bands at 151 k-points) and 4.0 min (bands at 152 k-points) on 16 vCPUs (Intel Xeon).", "BoltzTraP2, band interpolation and Boltzmann transport, 3 runs (16 atoms, 40 bands): from 34 s to 34 s (both of those: 488 irreducible k-points) on 4 vCPUs (AMD EPYC), summing to 1.7 min.", "BoltzTraP2, band interpolation and search for valleys (16 atoms, 40 bands, 191 irreducible k-points): 3 s on 4 vCPUs (AMD EPYC).", "Together these used 2.5 vCPU-hours."]}}